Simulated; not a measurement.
{"formula": "CaSn2O2(PO4)2", "space_group": "Fddd", "property": "elastic stiffness", "method": {"name": "r²SCAN, from the stresses under strains of about 1% with the atoms relaxed, at 0 K", "program": "dft", "known_error": "In our tests of r²SCAN on semiconductors and insulators without moments, the bulk modulus was typically 6% from the measured one (167 crystals), and the shear modulus 4%, mostly too high (57)."}, "notes": ["The constants are the independent ones, in Voigt's notation, with x along a and y in the plane of a and b.", "The first three moduli are a polycrystal's, as Hill's means of Reuss's and Voigt's bounds, and they give the sound speeds and the Debye temperature. The hydrostatic bulk modulus is a single crystal's, in the limit of zero pressure. The minimum conductivity is Cahill's estimate of what vibrations alone would carry in the same solid fully disordered, at high temperature, and isn't the crystal's.", "An elastically stable crystal can still have unstable vibrations.", "The values leave out spin–orbit coupling.", "The remaining notes are on the crystal's structure and ground state.", "The gap in r²SCAN is typically 20 to 30% too narrow, by our tests."], "values": {"bulk_modulus_GPa": 125, "shear_modulus_GPa": 61.6, "young_modulus_GPa": 159, "poisson_ratio": 0.29, "elastically_stable": true, "elastic_constants_GPa": {"C11": 234, "C12": 99.4, "C13": 90.6, "C22": 196, "C23": 70.3, "C33": 190, "C44": 54.3, "C55": 50.1, "C66": 90.5}, "density_g_per_cm3": 4.56, "hydrostatic_bulk_modulus_GPa": 124, "bulk_modulus_bounds_GPa": [124, 127], "shear_modulus_bounds_GPa": [60.1, 63.0], "universal_anisotropy_index": 0.27, "bulk_over_shear_modulus": 2.04, "young_moduli_along_x_y_z_GPa": [166, 148, 149], "linear_compressibilities_along_x_y_z_per_TPa": [1.69, 3.05, 3.33], "longitudinal_sound_speed_km_per_s": 6.75, "transverse_sound_speed_km_per_s": 3.68, "mean_sound_speed_km_per_s": 4.1, "debye_temperature_K": 531, "minimum_lattice_thermal_conductivity_W_per_m_K": 1.5}, "structure": {"origin_choice": 2, "cell": {"a": 7.512, "b": 11.807, "c": 16.413}, "sites": [["Ca", "8a", 0.125, 0.125, 0.125], ["Sn", "16d", 0.5, 0.5, 0.5], ["P", "16g", 0.125, 0.125, 0.3301], ["O", "16g", 0.125, 0.125, 0.5467], ["O", "32h", 0.0368, 0.3651, 0.5232], ["O", "32h", 0.1032, 0.0201, 0.8643]], "relaxed_in": "r²SCAN", "starting_structure": "a calculated one from the Materials Project"}, "ground_state": {"method": "r²SCAN", "program": "dft", "energy_above_hull_meV_per_atom": 64, "magnetic_order": "none"}, "notes_on_the_results": {"notes": ["The remaining notes are on the crystal's structure and ground state.", "The crystal's relaxation began in space group Fdd2 with 30 atoms in the primitive cell, and ended within 0.03 Å of the higher symmetry of space group Fddd."]}, "run_times": {"this_property": ["r²SCAN relaxation in a fixed cell for the elastic constants, 7 runs (30 atoms, 63 k-points): from 7 s (1 step) to 66 s (5 steps) on 16 vCPUs, summing to 5.9 min."]}}